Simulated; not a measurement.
{"formula": "Co(VO)2(PO4)2·4H2O", "space_group": "P-1", "property": "electronic permittivity and Born charges", "method": {"name": "HSE06 perturbation theory, with the ions held, on the structure from r²SCAN+U (U = 2.3 eV on Co and 1 eV on V), in its magnetic order", "program": "dft", "known_error": "In our tests of HSE06 on 15 magnetic insulators, beside four in which it gave no value or didn't finish, the electronic permittivity was typically 6% from the measured one, and no crystal's mean error was much over 10%, except in two compounds of Eu, whose values were 20 and 51% too high, but no tested crystal was molecular or hydrogen-bonded."}, "notes": ["The indices and the reflectance, at normal incidence, hold well below the gap and above the vibrations, and the polarisability is by Clausius and Mossotti's relation. A single permittivity is a mean over directions, and the single index and the reflectance follow from the mean electronic permittivity. The principal indices are listed lowest first, and the birefringence is their spread.", "Tensors have x along a and y in the plane of a and b, and a Born tensor is that of the atom at its site's listed position, with a row for each direction of the field. An element's sites are numbered in the structure's order.", "The structure's stability wasn't tested in HSE06.", "The remaining notes are on the crystal's structure and ground state.", "The crystal's structure is within 0.1 Å of space group I4/m.", "In our tests on oxides, the gap in r²SCAN with a U missed measured ones by 0.5 eV on average, and was about as often too wide as too narrow.", "r²SCAN+U can choose the wrong magnetic order, or give one to a crystal that really has none.", "With a U, an order of the d orbitals can distort a crystal far more than it really does."], "caution": "The crystal's structure or ground state is in some doubt; see the notes after the results.", "values": {"electronic_permittivity": 2.81, "refractive_index": 1.68, "principal_refractive_indices": [1.674, 1.674, 1.685], "birefringence": 0.011, "reflectance_below_the_gap": 0.064, "electronic_polarisability_Å3_per_formula_unit": 23.5, "electronic_permittivity_tensor": [[2.8, 0, 0], [0, 2.8, 0], [0, 0, 2.84]], "born_charges_e": [{"site": "Co", "mean": 2.14, "tensor": [[2.19, -0.04, -0.03], [0.05, 2.18, -0.01], [-0.03, 0.01, 2.06]]}, {"site": "V", "mean": 3.38, "tensor": [[3.87, 0.03, 0], [-0.03, 3.87, 0], [0, 0, 2.4]]}, {"site": "H1", "mean": 0.61, "tensor": [[0.34, 0.01, -0.07], [-0.01, 0.44, -0.32], [-0.02, -0.31, 1.07]]}, {"site": "H2", "mean": 0.63, "tensor": [[0.35, 0.02, 0.09], [0, 0.45, 0.35], [0.04, 0.33, 1.1]]}, {"site": "H3", "mean": 0.63, "tensor": [[0.44, 0, -0.34], [-0.02, 0.35, 0.08], [-0.32, 0.03, 1.1]]}, {"site": "H4", "mean": 0.62, "tensor": [[0.45, 0.01, 0.34], [-0.01, 0.34, -0.08], [0.32, -0.02, 1.07]]}, {"site": "P", "mean": 3.62, "tensor": [[4.41, -0.13, 0], [0.13, 4.41, 0], [-0.01, -0.01, 2.04]]}, {"site": "O1", "mean": -1.8, "tensor": [[-3.05, 0.03, -0.35], [-0.01, -1.12, 0.2], [-0.01, 0.15, -1.23]]}, {"site": "O2", "mean": -1.15, "tensor": [[-0.71, 0.01, 0], [-0.01, -0.7, 0], [-0.02, 0, -2.04]]}, {"site": "O3", "mean": -1.11, "tensor": [[-0.87, -0.21, 0.01], [-0.2, -1.04, -0.03], [0, -0.01, -1.42]]}, {"site": "O4", "mean": -1.11, "tensor": [[-1.04, 0.2, 0], [0.21, -0.87, 0.01], [0.01, 0.01, -1.42]]}, {"site": "O5", "mean": -1.8, "tensor": [[-1.12, 0.01, 0.2], [-0.03, -3.04, 0.35], [0.15, 0.01, -1.24]]}, {"site": "O6", "mean": -1.8, "tensor": [[-1.12, 0.01, -0.21], [-0.03, -3.05, -0.35], [-0.16, -0.01, -1.22]]}, {"site": "O7", "mean": -1.8, "tensor": [[-3.05, 0.03, 0.34], [-0.01, -1.13, -0.21], [0.01, -0.16, -1.23]]}]}, "structure": {"cell": {"a": 6.252, "b": 6.252, "c": 7.977, "alpha": 112.9, "beta": 112.57, "gamma": 90.01}, "sites": [["Co", "1a", 0, 0, 0], ["V", "2i", 0.2756, 0.2764, 0.5533], ["H", "2i", 0.1179, 0.3042, 0.885], ["H", "2i", 0.2428, 0.4178, 0.1232], ["H", "2i", 0.2983, 0.7601, 0.8815], ["H", "2i", 0.4193, 0.8827, 0.1199], ["P", "2i", 0.2501, 0.7498, 0.5001], ["O", "2i", 0.0137, 0.2968, 0.6372], ["O", "2i", 0.1581, 0.1575, 0.3138], ["O", "2i", 0.1917, 0.2702, 0.002], ["O", "2i", 0.2698, 0.8097, 0.0023], ["O", "2i", 0.2952, 0.6211, 0.6372], ["O", "2i", 0.3387, 0.0147, 0.6367], ["O", "2i", 0.3806, 0.6598, 0.3637]], "relaxed_in": "r²SCAN+U (U = 2.3 eV on Co and 1 eV on V)", "starting_structure": "a measured one from the Crystallography Open Database"}, "ground_state": {"method": "r²SCAN+U", "program": "dft", "energy_above_hull_meV_per_atom": 0, "magnetic_order": "antiferromagnetic", "kind_of_order_is_decided_in_this_method": false}, "notes_on_the_results": {"notes": ["The remaining notes are on the crystal's structure and ground state.", "The crystal's relaxation began in space group I4/m with 27 atoms in the primitive cell, and didn't keep that symmetry.", "The magnetic order is undecided, since the lowest states are too close to rank with confidence.", "The gap depends on the order: in r²SCAN+U and on the same k-points, another state, with a net moment of 5.0 μB per formula unit, has a gap that is 0.21 eV narrower."]}, "run_times": {"this_property": ["HSE06 single point (54 atoms, 8 k-points, spin-polarised): 31 min on 16 vCPUs (AMD EPYC).", "HSE06 DFPT permittivity and Born charges with their ground state (54 atoms, 8 k-points, further k-points of its own for the field's response, spin-polarised): 11 min on 32 vCPUs (AMD EPYC).", "Together these used 14 vCPU-hours."]}}